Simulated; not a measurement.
{"formula": "Bi2TeSe2", "space_group": "R-3m", "property": "point defect", "of": {"defect": "Se on Te's site"}, "method": {"name": "r²SCAN+rVV10 supercell at one k-point, searched from several starting structures in PBEsol, corrected for its size, and set against HSE06's band edges", "program": "VASP 6.6.1, with our DFT code for the band edges and the permittivity, and pydefect 0.10.1 for the correction", "known_error": "This sort of defect wasn't checked systematically, but donors' levels deeper than 0.1 eV were 0.4 eV from measured ones on average, and anion vacancies' 0.6 eV; formation energies were 0.5 eV off for Schottky and Frenkel pairs, nearly all in halides, and a like calculation of neutral oxygen vacancies was 0.8 eV off."}, "notes": ["Charges from +2 to −2 were calculated, in a supercell of 50 atoms whose images lie 11.2 Å apart. There, at one mean-value k-point, away from Γ, VASP relaxed 14 defect structures with PBEsol, and then, with r²SCAN+rVV10, the best at each charge that the defect held. A relaxation stops, often at its first step in the second functional, once it is predicted to gain under 4 meV more in the first or 8 meV in the second, and that gain is counted. One that runs out of steps may have up to 50 meV left. The size correction (after Kumagai and Oba) uses a static permittivity of 16 to 104 by axis.", "The remaining notes are on the crystal's structure and ground state.", "The ground state's two gaps alone don't show whether spin–orbit coupling has inverted the bands.", "Without spin–orbit coupling, the gap in r²SCAN+rVV10 of a compound of Pb, Bi or Po can be far wider than the real one, as it is in PbTe and Bi₂Te₃.", "With spin–orbit coupling a gap in r²SCAN+rVV10 is usually too narrow, unless the bands are inverted, so it needn't be nearer the real one than the gap without."], "caution": "Some of these results are doubtful; see the notes after them.", "values": {"host_band_gap_eV": 1.19, "stable_charges": [2, 0], "transition_levels": [{"charges": "+2/0", "above_valence_band_eV": 0.06, "below_conduction_band_eV": 1.13}], "formation_energy_with_fermi_level_at_valence_band_top_eV": {"+2": -0.25, "0": -0.12}, "formation_energy_with_fermi_level_in_mid_gap_eV": -0.12, "growth_for_these_energies": {"favours_the_defect": "most", "chemical_potentials_from_elements_at_0_K_eV": {"Se": -0.24, "Te": 0.0}, "in_equilibrium_with": ["the phases into which the crystal would decompose, in its place", "solid Bi₂Se₃ from the Materials Project"]}}, "structure": {"cell": {"a": 4.236, "c": 29.873}, "sites": [["Bi", "6c", 0, 0, 0.4043], ["Te", "3a", 0, 0, 0], ["Se", "6c", 0, 0, 0.2122]], "relaxed_in": "r²SCAN+rVV10", "starting_structure": "a calculated one from the Materials Project"}, "ground_state": {"method": "r²SCAN+rVV10", "program": "our DFT code", "energy_above_hull_meV_per_atom": 41, "magnetic_order": "none"}, "notes_on_the_results": {"notes": ["Its formation energy is below zero at every Fermi level, so either the crystal takes up this defect in bulk, or a competing phase that would limit it isn't listed.", "Aligned by the mean electrostatic potential, HSE06's valence-band top lies 0.18 eV below r²SCAN+rVV10's, and its conduction-band bottom 0.03 eV above r²SCAN+rVV10's, whose gap is 0.98 eV with the supercell's settings. These values leave out spin–orbit coupling, which narrows the ground state's gap by 0.92 eV. Unless it is said below, a deep level stays put while those edges move, so its depth changes by that edge's shift.", "The level (+2/0) takes more than one electron at once (negative U), and there the charge +1 lies at most 0.06 eV higher (as 0 with a free hole).", "At a charge of 0, it has 6 Bi at 3.14 Å, where Te had 6 Bi at 3.24 Å. At a charge of +2, it has 5 Bi at 2.74 to 3.29 Å, where Te had 6 Bi at 3.24 Å.", "These energies put the crystal 41 meV per atom above its competing phases of other formulas, so it is taken as level with them, which narrows the chemical potentials' range or fixes them.", "That near the valence-band top, and at so high a charge, (+2/0) may not lie in the gap at all, given the error of the correction for the cell's size.", "With the Fermi level less than 0.12 eV above the valence-band top its energy is below zero, so it would form until it had pushed the Fermi level back.", "The level (+2/0) lies inside r²SCAN's own valence band, and would leave the gap if it moved with that edge to HSE06's. An electron that might trap itself beside it wasn't sought. Only the nearest neighbours are listed, so longer bonds may be left out.", "The remaining notes are on the crystal's structure and ground state.", "Another structure of this formula, one from the Materials Project in space group R3m, lies 40 meV per atom below the crystal."]}, "run_times": {"this_property": ["Our DFT code, r²SCAN single point, 2 runs (5 atoms): 6 s (81 k-points) and 6 s (338 k-points) on 4 vCPUs (Intel Xeon).", "Our DFT code, r²SCAN single point with band energies, 4 runs (5 atoms): from 5 s (121 k-points, bands at 4 k-points) to 8 s (81 k-points, bands at 59 k-points) on 4 vCPUs, summing to 26 s.", "Our DFT code, HSE06 single point with band energies (5 atoms, 100 k-points, bands at 7 k-points): 65 s on 16 vCPUs (AMD EPYC).", "Our DFT code, r²SCAN DFPT Γ-point phonons, permittivity and Born charges with their ground state (5 atoms, 200 k-points, 1,350-point k-mesh for the density and further k-points of its own for the field's response): 44 s on 16 vCPUs (AMD EPYC).", "pydefect, finite-size charge corrections, 14 runs: 2 to 3 s each on 4 vCPUs, summing to 34 s.", "Its runs, timed or not, include those on the perfect crystal, and any on an element, but not those behind its hull of competing phases."]}}